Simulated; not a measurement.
{"formula": "Ca2ThH8", "space_group": "Immm", "property": "orbital make-up of the electronic states", "method": {"name": "r²SCAN, with Löwdin's projections of the states", "program": "our DFT code", "known_error": "In our tests on 61 crystals, our DFT code and VASP agreed within 0.05 eV on a centre and 1 point on a share nine times in ten, but another choice of orbitals often changes a share by 10 to 60% of itself, and typically moves a centre by 0.1 eV, or by 0.3 for an early metal's d and 0.7 for a metal's p."}, "notes": ["Our DFT code projects the states on free atoms' orbitals, made orthogonal by Löwdin's method, and our own script averages over energy, so counts and shares are approximate.", "A shell's centre is the mean energy of the middle 80% of its filled states, over all its element's atoms, and its marks are the means around their 10% and 90% points. Its count includes its share of the bonds, so a formally empty shell has one too.", "Energies are from the valence-band top, and states are counted down to −12 eV, or −17 for Th 6d. A shell may have gaps between its marks, so its centre is a mean and needn't be a level. Weight in a distant band can pull a mark far out, and the centre too.", "The shares of the highest filled and the lowest empty state are means over any states that are degenerate with them. Those within 0.3 eV can differ, since a flatter band nearby can outweigh that state.", "In reality the 5f states of Th are much changed by spin–orbit coupling and by correlation, which are left out, so their figures are only a rough guide.", "The rest of the states lies in shells that aren't named, such as most elements' outer s, or in no orbital, as between the atoms. Most metals' empty p shells aren't projected on, so their neighbours' counts and shares take in part of that weight.", "The empty d shell of Ca is projected on for the shares, and not for the counts.", "The d shells of Ca and Th are wide enough to take in part of the neighbours' states, so their weight in the filled states can be too high.", "The f shell of Th is empty in the free atom, so its count is mixed in from other states, and its weight in the filled states depends much on the projection.", "r²SCAN puts the empty f levels of Th too low, so their share of the lowest empty states can be too high.", "These states are calculated without spin–orbit coupling, which would split Th 5f and Th 6d.", "The remaining notes are on the crystal's structure and ground state.", "The gap in r²SCAN is typically 20 to 30% too narrow, by our tests."], "values": {"filled_shells": {"Th 6d": {"electrons_per_atom": 2.7, "centre_eV": -2.61, "lower_mark_eV": -3.9, "upper_mark_eV": -1.0}, "Th 5f": {"electrons_per_atom": 0.6, "centre_eV": -1.22, "lower_mark_eV": -2.3, "upper_mark_eV": -0.4}, "H 1s": {"electrons_per_atom": 1.3, "centre_eV": -2.37, "lower_mark_eV": -4.2, "upper_mark_eV": -0.9}}, "shares_within_0.3_eV_of_the_valence_band_top_percent": {"H 1s": 68, "Th 5f": 23, "Ca 3d": 4, "Th 6d": 3, "the rest": 1}, "shares_within_0.3_eV_of_the_conduction_band_bottom_percent": {"Th 6d": 62, "Ca 3d": 26, "H 1s": 4, "Th 5f": 3, "the rest": 5}, "shares_of_the_highest_filled_state_percent": {"H 1s": 70, "Th 5f": 27, "Ca 3d": 1, "the rest": 1}, "shares_of_the_lowest_empty_state_percent": {"Th 6d": 67, "Ca 3d": 27, "H 1s": 1, "the rest": 6}}, "structure": {"cell": {"a": 3.653, "b": 5.645, "c": 11.299}, "sites": [["Ca", "4i", 0, 0, 0.3209], ["Th", "2a", 0, 0, 0], ["H", "4h", 0, 0.2245, 0.5], ["H", "4j", 0.5, 0, 0.139], ["H", "8l", 0, 0.2637, 0.1557]], "relaxed_in": "r²SCAN", "starting_structure": "a calculated one from the Alexandria database"}, "ground_state": {"method": "r²SCAN", "program": "our DFT code", "energy_above_hull_meV_per_atom": 0, "magnetic_order": "none"}, "run_times": {"this_property": ["Our DFT code, r²SCAN single point with density of states, 2 runs (11 atoms, 7×7×7 k-mesh, 16×16×16 k-mesh for the density of states): 13 to 16 s each on 16 vCPUs (AMD EPYC).", "Of these, the runs added for the analysis of the shells (methods run: r²SCAN) used 4.3 vCPU-minutes.", "Of these, the runs added for the analysis of the band edges (methods run: r²SCAN) used 3.5 vCPU-minutes.", "A calculation may also rest on runs that weren't added for it."]}}